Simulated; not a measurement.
{"formula": "Ru2Ge3", "space_group": "Pbcn", "property": "Seebeck coefficient against doping and temperature", "of": {"carriers": "electrons"}, "method": {"name": "Boltzmann equation at a constant relaxation time, on r²SCAN's bands with spin–orbit coupling", "program": "The DFT code and BoltzTraP2 26.3.1", "known_error": "In our tests on 18 doped crystals with gaps under 1 eV in r²SCAN, it missed 76 measured coefficients by 24 μV/K in the median, and nine in ten by under 100. Our checks add no k-points between the lines that a note describes, so a value can occasionally be off by several times what they show, above all where many bands cross near an edge, as in a supercell."}, "notes": ["In an intermetallic compound of a transition metal, HSE06 can make the gap far too wide.", "The undoped values hang on the gap, and the coefficient above all on the assumption that electrons and holes have the same relaxation time. At 300 K they hold only for a perfect crystal, since a real one's defects can outnumber so few carriers.", "Each mass is that of one parabolic band with as many electrons and the same conductivity or Seebeck coefficient. Those are of the electrons alone, and count the undoped crystal's own among them.", "The values without an axis are for grains of all orientations side by side.", "While one sign of carrier conducts, the coefficient depends on how the relaxation time changes with energy, and not on its length. The second set of values has scattering in proportion to the density of states, which in doped crystals missed measurements by more, nearly always falling short, and sometimes had the wrong sign.", "The highest power factor is sought among the dopings of 10¹⁷ to 10²¹ per cm³ that give the coefficient the carriers' own sign, and leave the Fermi level within 0.5 eV of the gap.", "Doping only moves the Fermi level in the static crystal's bands, which is crude at 10²¹ per cm³. Phonon drag and polarons are left out, and whether the crystal can be so doped or so heated isn't calculated.", "The remaining notes are on the crystal's structure and ground state.", "In an intermetallic compound, boride, carbide or silicide of a transition metal, the gap in r²SCAN can be too wide as well as too narrow."], "caution": "Some of these results are doubtful; see the notes after them.", "values": {"net_doping_per_cm3": [1e+18, 1e+19, 1e+20, 1e+21], "seebeck_coefficient_microvolt_per_K": {"300 K": [-628, -430, -235, -76], "600 K": [null, -499, -318, -138], "900 K": [205, null, -354, -179]}, "seebeck_coefficient_with_scattering_by_density_of_states_microvolt_per_K": {"300 K": [-586, -388, -194, -39], "600 K": [492, -154, -263, -90], "900 K": [304, 347, -63, -124]}, "seebeck_coefficient_by_axis_microvolt_per_K": {"a": {"300 K": [-644, -446, -251, null], "600 K": [null, null, null, null], "900 K": [205, null, null, null]}, "b": {"300 K": [-610, -412, -216, -79], "600 K": [436, -414, -335, -185], "900 K": [344, 310, -317, -225]}, "c": {"300 K": [-624, -426, -232, -79], "600 K": [-462, -508, -315, -133], "900 K": [-69, -346, -357, -170]}}, "conductivity_over_relaxation_time_1e18_per_ohm_m_s": {"300 K": [0.015, 0.15, 1.5, 13], "600 K": [0.03, 0.14, 1.3, 12], "900 K": [0.37, 0.28, 1.2, 11]}, "conductivity_over_relaxation_time_by_axis_1e18_per_ohm_m_s": {"a": {"300 K": [0.0099, 0.1, 1.0, null], "600 K": [0.022, null, null, null], "900 K": [0.27, 0.21, null, null]}, "b": {"300 K": [0.0035, 0.035, 0.34, 2.3], "600 K": [0.029, 0.032, 0.29, 2.8], "900 K": [0.55, 0.28, 0.33, 3.0]}, "c": {"300 K": [0.031, 0.31, 3.1, 27], "600 K": [0.039, 0.28, 2.8, 25], "900 K": [0.28, 0.35, 2.4, 21]}}, "undoped_seebeck_coefficient_microvolt_per_K": {"300 K": 673, "600 K": 344, "900 K": 224}, "undoped_seebeck_coefficient_with_scattering_by_density_of_states_microvolt_per_K": {"300 K": 881, "600 K": 441, "900 K": 297}, "undoped_seebeck_coefficient_by_axis_microvolt_per_K": {"a": {"300 K": 695, "600 K": 346, "900 K": 224}, "b": {"300 K": 901, "600 K": 482, "900 K": 341}, "c": {"300 K": 137, "600 K": 31, "900 K": -28}}, "undoped_conductivity_over_relaxation_time_1e18_per_ohm_m_s": {"300 K": 0.0001, "600 K": 0.045, "900 K": 0.39}, "undoped_conductivity_over_relaxation_time_by_axis_1e18_per_ohm_m_s": {"a": {"300 K": 7.5e-05, "600 K": 0.033, "900 K": 0.29}, "b": {"300 K": 0.00016, "600 K": 0.071, "900 K": 0.6}, "c": {"300 K": 7.2e-05, "600 K": 0.031, "900 K": 0.28}}, "undoped_carriers_of_each_sign_per_cm3": {"300 K": 850000000000000.0, "600 K": 4.1e+17, "900 K": 4.8e+18}, "fermi_level_above_the_conduction_band_bottom_eV": {"300 K": [-0.13, -0.07, 0.0, 0.11], "600 K": [-0.3, -0.19, -0.06, 0.09], "900 K": [-0.38, -0.32, -0.15, 0.06]}, "conductivity_mass_in_electron_masses": {"300 K": [1.9, 1.9, 1.9, 2.1], "600 K": [2.1, 2.1, 2.1, 2.3], "900 K": [2.4, 2.4, 2.4, 2.6]}, "seebeck_mass_in_electron_masses": {"300 K": [2.8, 2.8, 2.8, 2.6], "600 K": [null, 2.7, 2.7, 2.7], "900 K": [2.7, null, 2.7, 2.7]}, "highest_power_factor_over_relaxation_time_1e10_W_per_m_K2_s": {"300 K": 10, "600 K": null, "900 K": null}, "doping_at_that_power_factor_per_cm3": {"300 K": 3e+20, "600 K": null, "900 K": null}, "seebeck_coefficient_at_that_power_factor_microvolt_per_K": {"300 K": -144, "600 K": null, "900 K": null}, "gap_of_these_bands_eV": 0.53}, "structure": {"cell": {"a": 11.462, "b": 9.248, "c": 5.726}, "sites": [["Ru", "4c", 0, 0.0434, 0.25], ["Ru", "4c", 0, 0.5741, 0.25], ["Ru", "8d", 0.2462, 0.1877, 0.2414], ["Ge", "8d", 0.074, 0.2158, 0.9591], ["Ge", "8d", 0.1344, 0.3989, 0.4025], ["Ge", "8d", 0.1749, 0.0666, 0.5878]], "relaxed_in": "r²SCAN", "starting_structure": "a calculated one from the Materials Project"}, "ground_state": {"method": "r²SCAN", "program": "dft", "energy_above_hull_meV_per_atom": 0, "magnetic_order": "none"}, "notes_on_the_results": {"notes": ["The undoped crystal's own electrons and holes change the coefficient by 10 μV/K or more up to 10¹⁹ per cm³ at 600 K and up to 10²⁰ at 900 K, and the second set's often at heavier doping and lower temperature too. Those values, of which some even have their sign reversed, hang on the gap, and on giving electrons and holes the same relaxation time. In the DFT code and without spin–orbit coupling, HSE06 gives these bands a gap of 0.87 eV.", "The bands have a gap of 0.53 eV, against a gap of 0.53 eV without spin–orbit coupling.", "Within 0.3 eV of their bottom, the conduction bands have minima at Γ (one valley), at the zone-boundary point k = (0, 0.5, 0) (one valley, 0.06 eV higher), at the zone-boundary point k = (0.5, 0, 0) (one valley, 0.15 eV higher) and at the zone-boundary point k = (0.5, 0.5, 0) (one valley, 0.27 eV higher). Here k is in the reciprocal axes of the conventional cell. Valleys with a barrier of under 15 meV between them count as one. Where two bands cross, the interpolation can make the crossing look like a valley.", "The sums count the calculated bands' states within 1.2 eV of the band edges, with BoltzTraP2's limit on the Fermi function's argument (fd._FD_XMAX) set to 60. For the second set, our script finds the mean squared velocity at each energy in bins of 0.005 meV, on up to eight randomly shifted k-meshes.", "BoltzTraP2 interpolated the bands from 193 k-points that symmetry leaves distinct, and misses further points near the edges by about 4 meV. The crystal's lattice planes lie up to 11.5 Å apart, so each k-point near a band edge was put on a line of 12 across the zone, at right angles to those planes. As a check, the sums were repeated with lines of half as many, and with a Fourier series that is smoother from one line to the next, each time with other random shifts. That changes the given tables of Seebeck coefficients and conductivities by 5% or less, with a coefficient's size taken as at least 86 μV/K and at most 500. Any that it changes by over 5%, or doesn't give, is null, as is an axis's coefficient wherever its conductivity is. So is any mass or power factor that rests on one, or itself changes by over 10%, or whose best doping isn't settled."]}, "run_times": {"this_property": ["r²SCAN+SOC single point with band energies, 4 runs (40 atoms, 36 k-points): from 2.0 min (bands at 22 k-points) to 3.1 min (bands at 37 k-points) on 16 vCPUs (AMD EPYC), summing to 10 min.", "r²SCAN+SOC single point with band energies, 2 runs (40 atoms, 36 k-points): 12 min (bands at 54 k-points) and 12 min (bands at 53 k-points) on 16 vCPUs (Intel Xeon).", "BoltzTraP2, band interpolation and Boltzmann transport, 3 runs (40 atoms, 32 bands): from 15 s (124 irreducible k-points) to 18 s (193 irreducible k-points) on 4 vCPUs (AMD EPYC), summing to 49 s.", "BoltzTraP2, band interpolation and search for valleys (40 atoms, 32 bands, 92 irreducible k-points): 2 s on 4 vCPUs (AMD EPYC).", "Together these used 9.2 vCPU-hours."]}}